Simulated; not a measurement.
{"formula": "PdTeSe2", "space_group": "P2/c", "property": "Bader charges", "method": {"name": "r²SCAN, with Bader's analysis of the density", "program": "our DFT code", "known_error": "In our tests on over 100 crystals, our DFT code's and VASP's mean charges of an element differed by 0.01 e in the median, and by about 0.3 e at most, in perchlorates, where our DFT code's match a calculation with all the electrons."}, "notes": ["A Bader charge is not an oxidation state: in a salt it's usually smaller, and in an alloy it also counts how the atoms share the space.", "Our own script averages the atoms' charges, and gives any maximum of the density on a bond between two like atoms of a non-metal or metalloid to those atoms.", "Electrons between the atoms, as in an electride, count as an atom's unless the density has a maximum there.", "The values leave out spin–orbit coupling."], "structure": {"cell": {"a": 7.877, "b": 3.913, "c": 6.32, "beta": 90.76}, "sites": [["Pd", "2e", 0, 0.2574, 0.25], ["Te", "2b", 0.5, 0.5, 0], ["Se", "4g", 0.1665, 0.2514, 0.9157]], "relaxed_in": "r²SCAN", "starting_structure": "a calculated one from the Alexandria database"}, "values": {"mean_charges_e": {"Pd": 0.28, "Te": 0.16, "Se": -0.22}, "mean_basin_volumes_Å3": {"Pd": 16.1, "Te": 33.7, "Se": 23.8}}, "ground_state": {"method": "r²SCAN", "program": "our DFT code", "energy_above_hull_meV_per_atom": 94, "magnetic_order": "none"}, "run_times": {"this_property": ["Our DFT code, r²SCAN single point with Bader charges (8 atoms, 448 k-points): 27 s on 16 vCPUs (Intel Xeon)."]}}